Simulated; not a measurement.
{"material": "RuAl on AlGaN₂(000-1)", "family": "contacts to nitride semiconductors", "design": {"semiconductor": "AlGaN2", "face": "(000-1)", "contact": "RuAl"}, "name": "RuAl on AlGaN₂(000-1)", "semiconductor": "AlGaN2", "semiconductor_face": "(000-1)", "contact": "RuAl", "contact_structure": "CsCl type", "contact_space_group": "Pm-3m", "spin": "none, so any magnetic order is left out", "terminating_element": null, "segregated_element": null, "method": "Periodic cells of alternating semiconductor and contact, each with two interfaces and its own orientation of the contact, which takes the strain. The learned potential PET-MAD chose each cell's endings and arrangement. Our DFT code then relaxed all but the semiconductor's middle in r²SCAN (PAW, 480 eV). A barrier joins r²SCAN's Fermi level to the bulk's HSE06 band edges through the electrostatic potential in that middle, with spin–orbit coupling in the valence edge. It is the named face's, and the interface energy is the mean of that face's and the opposite one's. The interface energy is against the bulk semiconductor and the strained contact, whose strain energy is the learned potential's, at the chemical potentials given, which are in the middle of any range that is left free, and against the pure element for any added atoms. That with no reservoir has each cell at the potentials that favour it least, of those that the two crystals allow with the difference between the two mixed elements held as given. A relaxation has settled once its forces are under 0.12 eV/Å and the next step promises under 0.03 eV, or once they are under 0.35 eV/Å and two steps have gained under 0.03 eV.", "check_against_measurements": {"summary": "This method failed its comparison with measurements on such contacts. Against published electron barriers of 13 contacts on GaN and AlN, it was 1.16 eV off (root mean square), though studies of n-type and p-type layers differ by more than that among themselves. Within one study, the difference between two contacts was 1.00 eV off, which is worse than the 0.42 eV of predicting none. AlGaN₂, BN, most compounds and interface energies are unchecked. That comparison came before the search was made to favour stoichiometric faces, and a rerun of most of its cases was still worse than predicting none. The calculated gaps of GaN and AlN are 3.15 and 5.61 eV, against a measured 3.43 (Liu et al., MRS Proceedings) and 6.02 (Physical Review B 82, 075208, 2010). So these values are this method's, and aren't known to be a real contact's.", "properties": {}}, "notes": ["across this face the ordered alloy is a stack of pure planes, and each face is tried with only three of its four endings, so which parent compound's layer the contact meets, and a surplus of up to a plane, needn't be a preference", "on this polar face the barrier is rough, as the potential's slope in the semiconductor's middle is followed in a straight line to the face", "every interface is clean and at 0 K; the search lets the outer 3 to 4 Å of each crystal mix, which for a reactive metal can take up most or all of the contact, as that may be only 11 Å thick", "the search is short and can miss the lowest arrangement, and the barriers have no image lowering or band bending", "the k-mesh is shifted to leave out the zone's centre, so states at a band's very edge aren't sampled; a negative barrier means that the Fermi level lies in the band, and its size is rough", "VASP supplied the band edges' small steps from the k-mesh to the true extrema, and the spin–orbit shift", "the two mixed elements' chemical potentials differ as the energies of formation of AlN and GaN do, or as nearly as the contact allows", "in choosing the cells, any more or less N than a stoichiometric face has was priced at whichever end of the semiconductor's range of chemical potentials favours it least", "AlGaN₂ is an ordered crystal, which stands for the alloy with equal parts", "the search could add or remove outer atoms, so the element that meets the contact needn't be the one that usually ends this face"], "electron_barrier_eV": 1.98, "hole_barrier_eV": 2.21, "hse06_band_gap_eV": 4.18, "interface_energy_J_per_m2": 2.82, "interface_energy_with_no_reservoir_J_per_m2": 2.82, "values_are": "means over the cells", "cells_without_a_result": 0, "barrier_standard_error_eV": 0.19, "barrier_standard_error_is": "from these cells' scatter", "chemical_potentials_against_the_elements_eV": {"Al": -1.43, "Ga": 0.0, "N": -1.56, "Ru": 0.0}, "cells": [{"contact_face": "(111)", "contact_strains_percent": [-1.3, -1.3], "area_angstrom2": 60.0, "formula": "Al65Ga29N63Ru27", "electron_barrier_eV": 1.78, "hole_barrier_eV": 2.4, "interface_energy_J_per_m2": 2.69, "rough_electron_barrier_at_the_opposite_face_eV": 1.62, "k_mesh": [4, 4, 1], "largest_force_eV_per_angstrom": 0.073, "relaxation_settled": true, "thickest_mixed_layer_angstrom": 0.1, "contact_atoms": 59, "contact_atoms_over_3.6_angstrom_from_the_semiconductors": 38, "structure_from_the_learned_potential": {"lattice_angstrom": [[6.291, 5.448, 0.0], [-7.864, 2.724, 0.0], [-2.708, 2.169, 36.457]], "species": ["Ru", "Ru", "Ru", "Ru", "Al", "Al", "Al", "Al", "Ru", "Ru", "Ru", "Ru", "Ga", "Al", "Al", "Al", "Al", "Al", "Al", "N", "N", "N", "N", "N", "Al", "N", "N", "Al", "Al", "Ga", "Ga", "N", "Ga", "Ga", "N", "N", "N", "N", "N", "N", "Ga", "Ga", "Ga", "Al", "Al", "Al", "Al", "Al", "Al", "Al", "N", "N", "N", "N", "N", "N", "N", "Ga", "Ga", "Ga", "Ga", "Ga", "Ga", "Ga", "N", "N", "N", "N", "N", "N", "N", "Al", "Al", "Al", "Al", "Al", "Al", "Al", "N", "N", "N", "N", "N", "N", "N", "Ga", "Ga", "Ga", "Ga", "Ga", "Ga", "Ga", "N", "N", "N", "N", "N", "N", "N", "Al", "Al", "Al", "Al", "Al", "Al", "Al", "N", "N", "N", "N", "N", "N", "N", "Ga", "Ga", "Ga", "Ga", "Ga", "Ga", "Ga", "N", "N", "N", "N", "N", "N", "N", "Al", "Al", "Al", "Al", "Al", "Al", "Al", "N", "N", "N", "N", "N", "N", "N", "Al", "Al", "Al", "Al", "Ru", "Ru", "Ru", "Al", "Al", "Al", "Al", "Ru", "Ru", "Ru", "Ru", "Al", "Al", "Al", "Al", "Ru", "Ru", "Ru", "Ru", "Al", "Al", "Al", "Al", "Ru", "Ru", "Ru", "Ru", "Al", "Al", "Al", "Al", "Ru", "Ru", "Ru", "Ru", "Al", "Al", "Al", "Al"], "cartesian_positions_angstrom": [[-3.59, 1.448, -14.907], [-7.52, 2.816, -14.791], [-0.476, 4.196, -14.874], [-4.341, 5.542, -14.884], [1.128, 2.407, -14.053], [0.332, 6.443, -14.027], [4.289, 5.052, -14.012], [-2.816, 3.708, -13.958], [1.902, 4.656, -12.969], [-5.308, 3.278, -13.051], [-1.149, 1.787, -13.034], [-1.853, 6.217, -12.507], [-3.596, 1.554, -12.518], [-4.329, 5.574, -12.529], [-0.487, 4.066, -12.502], [-0.026, 0.056, -10.649], [-1.6, 2.621, -10.519], [3.089, 5.365, -10.517], [-4.727, 2.806, -10.491], [3.171, 3.578, -9.852], [-1.502, 6.404, -10.056], [-0.029, 3.65, -9.935], [-6.338, 3.692, -9.995], [-1.604, 0.828, -9.918], [1.566, 2.805, -10.596], [-3.11, 3.598, -9.858], [1.602, 6.413, -9.844], [-3.06, 5.405, -10.312], [0.111, 5.5, -10.477], [-1.58, 0.879, -7.946], [-6.304, 3.651, -7.979], [1.557, 2.722, -7.28], [-3.136, 3.603, -7.894], [1.585, 6.374, -7.896], [-3.123, 5.446, -7.3], [0.002, 5.444, -7.293], [-1.565, 2.696, -7.278], [-4.74, 2.747, -7.276], [3.144, 5.441, -7.264], [0.009, 0.005, -7.296], [-0.012, 3.625, -7.94], [3.134, 3.623, -7.889], [-1.55, 6.374, -7.89], [-4.726, 2.731, -5.374], [-3.138, 5.446, -5.376], [-1.568, 2.716, -5.374], [0.003, 5.444, -5.374], [0.004, 0.004, -5.376], [1.568, 2.721, -5.374], [3.148, 5.446, -5.367], [-6.294, 3.633, -4.812], [3.147, 3.624, -4.822], [-3.144, 3.63, -4.823], [-1.57, 6.357, -4.824], [-1.57, 0.903, -4.813], [-0.001, 3.632, -4.817], [1.572, 6.357, -4.819], [-6.291, 3.632, -2.846], [3.145, 3.632, -2.846], [-3.145, 3.632, -2.846], [-1.573, 6.356, -2.846], [-1.573, 0.908, -2.846], [0.0, 3.632, -2.846], [1.573, 6.356, -2.846], [-4.718, 2.724, -2.178], [-3.145, 5.448, -2.178], [-1.573, 2.724, -2.178], [0.0, 5.448, -2.178], [0.0, 0.0, -2.178], [1.573, 2.724, -2.178], [3.145, 5.448, -2.178], [-4.718, 2.724, -0.286], [-3.145, 5.448, -0.286], [-1.573, 2.724, -0.286], [0.0, 5.448, -0.286], [0.0, 0.0, -0.286], [1.573, 2.724, -0.286], [3.145, 5.448, -0.286], [-6.291, 3.632, 0.286], [3.145, 3.632, 0.286], [-3.145, 3.632, 0.286], [-1.573, 6.356, 0.286], [-1.573, 0.908, 0.286], [0.0, 3.632, 0.286], [1.573, 6.356, 0.286], [-6.291, 3.632, 2.252], [3.145, 3.632, 2.252], [-3.145, 3.632, 2.252], [-1.573, 6.356, 2.252], [-1.573, 0.908, 2.252], [0.0, 3.632, 2.252], [1.573, 6.356, 2.252], [-4.718, 2.724, 2.919], [-3.145, 5.448, 2.919], [-1.573, 2.724, 2.919], [0.0, 5.448, 2.919], [0.0, 0.0, 2.919], [1.573, 2.724, 2.919], [3.145, 5.448, 2.919], [-4.717, 2.727, 4.808], [-3.145, 5.45, 4.802], [-1.572, 2.723, 4.802], [0.003, 5.449, 4.802], [0.003, -0.001, 4.808], [1.572, 2.723, 4.808], [3.147, 5.448, 4.808], [-6.291, 3.632, 5.395], [3.144, 3.63, 5.394], [-3.14, 3.636, 5.392], [-1.572, 6.35, 5.392], [-1.57, 0.907, 5.394], [-0.006, 3.634, 5.391], [1.572, 6.358, 5.394], [-0.019, 3.639, 7.336], [-3.132, 3.647, 7.337], [-1.568, 6.339, 7.338], [-1.564, 0.893, 7.345], [3.127, 3.634, 7.344], [1.582, 6.372, 7.345], [-6.291, 3.633, 7.35], [-1.565, 8.139, 8.011], [1.538, 2.735, 8.009], [-4.693, 2.75, 8.01], [3.145, 5.449, 8.017], [-1.581, 2.712, 8.047], [0.015, 5.449, 8.048], [-3.154, 5.463, 8.048], [-1.486, 8.084, 9.888], [1.452, 2.697, 9.885], [-4.681, 2.844, 9.887], [3.146, 5.449, 9.889], [-1.588, 2.647, 9.923], [-3.204, 5.504, 9.923], [0.076, 5.474, 9.924], [-6.289, 3.634, 10.427], [1.643, 6.44, 10.463], [-1.536, 0.806, 10.464], [3.036, 3.652, 10.464], [-1.536, 6.244, 10.592], [-0.117, 3.658, 10.592], [-3.065, 3.722, 10.594], [-1.575, 4.536, 11.904], [2.586, 3.278, 12.231], [1.538, 7.011, 12.23], [-0.994, 0.599, 12.232], [-0.929, 6.88, 12.726], [0.129, 2.801, 12.73], [-3.933, 3.929, 12.728], [-6.298, 3.628, 13.806], [-2.371, 2.297, 13.848], [0.755, 4.97, 13.844], [-3.121, 6.34, 13.844], [-1.578, 4.534, 14.514], [2.401, 3.164, 14.606], [-4.757, 1.78, 14.607], [-0.805, 0.496, 14.61], [-0.809, 6.8, 15.49], [3.14, 5.446, 15.523], [-3.924, 4.071, 15.49], [-0.002, 2.737, 15.491], [-2.371, 2.273, 16.368], [-6.295, 3.629, 16.373], [0.782, 4.98, 16.36], [-3.144, 6.355, 16.361], [-1.577, 4.538, 17.208], [2.357, 3.173, 17.258], [-4.726, 1.808, 17.25], [-0.793, 0.454, 17.248], [3.143, 5.449, 18.118], [-0.791, 6.805, 18.104], [-0.012, 2.722, 18.107], [-3.929, 4.079, 18.108], [-2.364, 2.27, 19.008], [-6.294, 3.633, 18.956], [0.781, 4.987, 18.956], [-3.154, 6.347, 18.962], [2.353, 3.179, 19.872], [-1.575, 4.54, 19.849], [-0.792, 0.442, 19.849], [-4.725, 1.807, 19.856], [3.154, 5.47, 20.715], [-0.797, 6.802, 20.715], [-0.02, 2.713, 20.713], [-3.928, 4.069, 20.715]]}, "structure_relaxed_in_r2scan": {"lattice_angstrom": [[6.291, 5.448, 0.0], [-7.864, 2.724, 0.0], [-2.678, 2.234, 36.51]], "species": ["Ru", "Ru", "Ru", "Ru", "Al", "Al", "Al", "Al", "Ru", "Ru", "Ru", "Ru", "Ga", "Al", "Al", "Al", "Al", "Al", "Al", "N", "N", "N", "N", "N", "Al", "N", "N", "Al", "Al", "Ga", "Ga", "N", "Ga", "Ga", "N", "N", "N", "N", "N", "N", "Ga", "Ga", "Ga", "Al", "Al", "Al", "Al", "Al", "Al", "Al", "N", "N", "N", "N", "N", "N", "N", "Ga", "Ga", "Ga", "Ga", "Ga", "Ga", "Ga", "N", "N", "N", "N", "N", "N", "N", "Al", "Al", "Al", "Al", "Al", "Al", "Al", "N", "N", "N", "N", "N", "N", "N", "Ga", "Ga", "Ga", "Ga", "Ga", "Ga", "Ga", "N", "N", "N", "N", "N", "N", "N", "Al", "Al", "Al", "Al", "Al", "Al", "Al", "N", "N", "N", "N", "N", "N", "N", "Ga", "Ga", "Ga", "Ga", "Ga", "Ga", "Ga", "N", "N", "N", "N", "N", "N", "N", "Al", "Al", "Al", "Al", "Al", "Al", "Al", "N", "N", "N", "N", "N", "N", "N", "Al", "Al", "Al", "Al", "Ru", "Ru", "Ru", "Al", "Al", "Al", "Al", "Ru", "Ru", "Ru", "Ru", "Al", "Al", "Al", "Al", "Ru", "Ru", "Ru", "Ru", "Al", "Al", "Al", "Al", "Ru", "Ru", "Ru", "Ru", "Al", "Al", "Al", "Al", "Ru", "Ru", "Ru", "Ru", "Al", "Al", "Al", "Al"], "cartesian_positions_angstrom": [[-3.626, 1.386, -14.953], [-7.565, 2.792, -14.772], [-0.525, 4.138, -14.937], [-4.388, 5.468, -14.963], [1.1, 2.376, -14.115], [0.306, 6.376, -14.076], [4.234, 4.983, -14.05], [-2.862, 3.615, -14.035], [1.856, 4.578, -12.947], [-5.314, 3.223, -13.121], [-1.178, 1.764, -13.113], [-1.812, 6.306, -12.455], [-3.606, 1.51, -12.542], [-4.294, 5.496, -12.602], [-0.562, 4.06, -12.562], [-0.016, 0.072, -10.629], [-1.604, 2.615, -10.544], [3.089, 5.366, -10.514], [-4.735, 2.82, -10.535], [3.185, 3.586, -9.831], [-1.497, 6.4, -10.032], [-0.03, 3.64, -9.917], [-6.336, 3.712, -9.968], [-1.603, 0.828, -9.898], [1.58, 2.827, -10.595], [-3.115, 3.598, -9.859], [1.594, 6.422, -9.851], [-3.072, 5.401, -10.331], [0.122, 5.478, -10.508], [-1.579, 0.886, -7.953], [-6.302, 3.661, -7.989], [1.558, 2.729, -7.268], [-3.135, 3.606, -7.918], [1.581, 6.384, -7.92], [-3.114, 5.45, -7.292], [-0.002, 5.451, -7.291], [-1.565, 2.701, -7.266], [-4.738, 2.754, -7.269], [3.141, 5.45, -7.255], [0.011, 0.003, -7.292], [-0.013, 3.627, -7.954], [3.14, 3.628, -7.894], [-1.549, 6.378, -7.938], [-4.726, 2.735, -5.38], [-3.134, 5.449, -5.384], [-1.569, 2.719, -5.379], [0.0, 5.45, -5.386], [0.004, 0.003, -5.388], [1.567, 2.724, -5.379], [3.146, 5.451, -5.372], [-6.296, 3.636, -4.803], [3.15, 3.628, -4.812], [-3.143, 3.633, -4.811], [-1.569, 6.36, -4.811], [-1.568, 0.905, -4.805], [-0.001, 3.637, -4.807], [1.571, 6.362, -4.81], [-6.291, 3.632, -2.846], [3.145, 3.632, -2.846], [-3.145, 3.632, -2.846], [-1.573, 6.356, -2.846], [-1.573, 0.908, -2.846], [0.0, 3.632, -2.846], [1.573, 6.356, -2.846], [-4.718, 2.724, -2.178], [-3.145, 5.448, -2.178], [-1.573, 2.724, -2.178], [0.0, 5.448, -2.178], [0.0, 0.0, -2.178], [1.573, 2.724, -2.178], [3.145, 5.448, -2.178], [-4.718, 2.724, -0.286], [-3.145, 5.448, -0.286], [-1.573, 2.724, -0.286], [0.0, 5.448, -0.286], [0.0, 0.0, -0.286], [1.573, 2.724, -0.286], [3.145, 5.448, -0.286], [-6.291, 3.632, 0.286], [3.145, 3.632, 0.286], [-3.145, 3.632, 0.286], [-1.573, 6.356, 0.286], [-1.573, 0.908, 0.286], [0.0, 3.632, 0.286], [1.573, 6.356, 0.286], [-6.291, 3.632, 2.252], [3.145, 3.632, 2.252], [-3.145, 3.632, 2.252], [-1.573, 6.356, 2.252], [-1.573, 0.908, 2.252], [0.0, 3.632, 2.252], [1.573, 6.356, 2.252], [-4.718, 2.724, 2.919], [-3.145, 5.448, 2.919], [-1.573, 2.724, 2.919], [0.0, 5.448, 2.919], [0.0, 0.0, 2.919], [1.573, 2.724, 2.919], [3.145, 5.448, 2.919], [-4.718, 2.726, 4.818], [-3.145, 5.448, 4.808], [-1.571, 2.722, 4.808], [0.002, 5.447, 4.808], [0.005, -0.001, 4.818], [1.572, 2.72, 4.818], [3.147, 5.447, 4.812], [-6.289, 3.63, 5.394], [3.148, 3.631, 5.386], [-3.137, 3.636, 5.383], [-1.57, 6.347, 5.385], [-1.572, 0.907, 5.387], [-0.006, 3.634, 5.384], [1.575, 6.354, 5.386], [-0.016, 3.639, 7.342], [-3.125, 3.643, 7.34], [-1.568, 6.334, 7.343], [-1.566, 0.891, 7.349], [3.134, 3.635, 7.348], [1.587, 6.363, 7.348], [-6.286, 3.629, 7.377], [-1.573, 8.134, 7.987], [1.546, 2.743, 7.983], [-4.678, 2.735, 7.983], [3.149, 5.446, 8.015], [-1.575, 2.708, 8.03], [0.018, 5.449, 8.032], [-3.154, 5.458, 8.033], [-1.485, 8.083, 9.881], [1.46, 2.693, 9.876], [-4.674, 2.832, 9.875], [3.148, 5.447, 9.909], [-1.587, 2.647, 9.926], [-3.203, 5.504, 9.929], [0.076, 5.464, 9.928], [-6.277, 3.627, 10.293], [1.643, 6.44, 10.467], [-1.528, 0.804, 10.464], [3.032, 3.649, 10.469], [-1.532, 6.249, 10.56], [-0.105, 3.644, 10.555], [-3.068, 3.721, 10.565], [-1.584, 4.536, 11.916], [2.595, 3.254, 12.25], [1.49, 7.006, 12.246], [-0.961, 0.657, 12.245], [-0.95, 6.851, 12.773], [0.085, 2.842, 12.791], [-3.919, 3.939, 12.765], [-6.316, 3.635, 13.79], [-2.372, 2.291, 13.879], [0.745, 5.005, 13.876], [-3.156, 6.337, 13.875], [-1.594, 4.542, 14.567], [2.363, 3.164, 14.639], [-4.764, 1.813, 14.635], [-0.813, 0.483, 14.639], [-0.827, 6.801, 15.505], [3.121, 5.455, 15.528], [-3.933, 4.08, 15.501], [-0.031, 2.753, 15.503], [-2.389, 2.266, 16.399], [-6.317, 3.643, 16.384], [0.776, 4.998, 16.383], [-3.175, 6.37, 16.38], [-1.599, 4.547, 17.22], [2.339, 3.177, 17.274], [-4.755, 1.824, 17.26], [-0.803, 0.456, 17.267], [3.124, 5.47, 18.116], [-0.812, 6.804, 18.118], [-0.033, 2.733, 18.102], [-3.95, 4.076, 18.112], [-2.369, 2.282, 19.048], [-6.314, 3.642, 18.969], [0.77, 4.995, 18.959], [-3.175, 6.356, 18.966], [2.339, 3.192, 19.892], [-1.588, 4.556, 19.849], [-0.808, 0.441, 19.876], [-4.736, 1.811, 19.882], [3.15, 5.498, 20.712], [-0.809, 6.814, 20.746], [-0.044, 2.707, 20.704], [-3.935, 4.079, 20.707]]}}, {"contact_face": "(111)", "contact_strains_percent": [-1.3, -1.3], "area_angstrom2": 60.0, "formula": "Al63Ga28N63Ru27", "electron_barrier_eV": 2.17, "hole_barrier_eV": 2.01, "interface_energy_J_per_m2": 2.96, "rough_electron_barrier_at_the_opposite_face_eV": 1.34, "k_mesh": [4, 4, 1], "largest_force_eV_per_angstrom": 0.041, "relaxation_settled": true, "thickest_mixed_layer_angstrom": 0.0, "contact_atoms": 59, "contact_atoms_over_3.6_angstrom_from_the_semiconductors": 38, "structure_from_the_learned_potential": {"lattice_angstrom": [[6.291, 5.448, 0.0], [-7.864, 2.724, 0.0], [4.448, -0.465, 35.812]], "species": ["Ru", "Ru", "Ru", "Ru", "Al", "Al", "Al", "Al", "Ru", "Ru", "Ru", "Ru", "Al", "Al", "Al", "Al", "Al", "N", "N", "N", "N", "N", "N", "N", "Al", "Al", "Al", "Ga", "Ga", "Ga", "N", "N", "N", "N", "Ga", "N", "N", "N", "Ga", "Ga", "Ga", "Al", "Al", "Al", "Al", "Al", "Al", "Al", "N", "N", "N", "N", "N", "N", "N", "Ga", "Ga", "Ga", "Ga", "Ga", "Ga", "Ga", "N", "N", "N", "N", "N", "N", "N", "Al", "Al", "Al", "Al", "Al", "Al", "Al", "N", "N", "N", "N", "N", "N", "N", "Ga", "Ga", "Ga", "Ga", "Ga", "Ga", "Ga", "N", "N", "N", "N", "N", "N", "N", "Al", "Al", "Al", "Al", "Al", "Al", "Al", "N", "N", "N", "N", "N", "N", "N", "Ga", "Ga", "Ga", "Ga", "Ga", "Ga", "Ga", "N", "N", "N", "N", "N", "N", "N", "Al", "Al", "Al", "Al", "Al", "Al", "Al", "N", "N", "N", "N", "N", "N", "N", "Al", "Al", "Al", "Ru", "Ru", "Ru", "Al", "Al", "Al", "Al", "Ru", "Ru", "Ru", "Ru", "Al", "Al", "Al", "Al", "Ru", "Ru", "Ru", "Ru", "Al", "Al", "Al", "Al", "Ru", "Ru", "Ru", "Ru", "Al", "Al", "Al", "Al", "Ru", "Ru", "Ru", "Ru", "Al", "Al", "Al", "Al"], "cartesian_positions_angstrom": [[-1.261, 1.146, -14.387], [1.94, 3.859, -14.252], [-2.057, 5.24, -14.199], [-5.19, 2.52, -14.023], [0.289, 5.56, -13.474], [4.253, 4.314, -13.44], [1.026, 1.629, -13.43], [-2.705, 3.016, -13.325], [-4.487, 4.748, -12.664], [2.636, 6.163, -12.752], [-0.322, 3.385, -12.317], [-1.205, 7.445, -12.684], [-1.312, 1.041, -12.026], [-0.006, 5.477, -10.607], [-4.715, 2.794, -10.676], [-3.198, 5.415, -10.551], [1.642, 2.676, -10.62], [1.523, 6.416, -9.971], [-1.601, 6.257, -9.903], [0.066, 3.66, -9.983], [-1.537, 0.91, -9.92], [3.135, 3.653, -9.908], [-6.249, 3.639, -9.874], [-3.188, 3.638, -9.848], [3.09, 5.453, -10.431], [-1.461, 8.081, -10.284], [-1.601, 2.823, -10.275], [-6.259, 3.64, -7.914], [-3.183, 3.639, -7.891], [3.142, 3.632, -7.935], [-1.559, 8.15, -7.307], [3.127, 5.46, -7.308], [-1.562, 2.737, -7.318], [0.012, 5.441, -7.291], [-1.566, 0.899, -7.872], [1.58, 2.725, -7.274], [-3.164, 5.449, -7.259], [-4.723, 2.714, -7.247], [0.038, 3.638, -7.922], [1.552, 6.386, -7.968], [-1.583, 6.304, -7.907], [-4.719, 2.717, -5.356], [-3.149, 5.45, -5.361], [-1.568, 2.729, -5.382], [0.006, 5.446, -5.373], [0.008, -0.006, -5.381], [1.576, 2.725, -5.367], [3.138, 5.45, -5.384], [-6.293, 3.632, -4.816], [3.144, 3.637, -4.815], [-3.142, 3.628, -4.818], [-1.57, 6.353, -4.822], [-1.571, 0.907, -4.839], [0.0, 3.63, -4.823], [1.572, 6.35, -4.812], [-6.291, 3.632, -2.846], [3.145, 3.632, -2.846], [-3.145, 3.632, -2.846], [-1.573, 6.356, -2.846], [-1.573, 0.908, -2.846], [0.0, 3.632, -2.846], [1.573, 6.356, -2.846], [-4.718, 2.724, -2.178], [-3.145, 5.448, -2.178], [-1.573, 2.724, -2.178], [0.0, 5.448, -2.178], [0.0, 0.0, -2.178], [1.573, 2.724, -2.178], [3.145, 5.448, -2.178], [-4.718, 2.724, -0.286], [-3.145, 5.448, -0.286], [-1.573, 2.724, -0.286], [0.0, 5.448, -0.286], [0.0, 0.0, -0.286], [1.573, 2.724, -0.286], [3.145, 5.448, -0.286], [-6.291, 3.632, 0.286], [3.145, 3.632, 0.286], [-3.145, 3.632, 0.286], [-1.573, 6.356, 0.286], [-1.573, 0.908, 0.286], [0.0, 3.632, 0.286], [1.573, 6.356, 0.286], [-6.291, 3.632, 2.252], [3.145, 3.632, 2.252], [-3.145, 3.632, 2.252], [-1.573, 6.356, 2.252], [-1.573, 0.908, 2.252], [0.0, 3.632, 2.252], [1.573, 6.356, 2.252], [-4.718, 2.724, 2.919], [-3.145, 5.448, 2.919], [-1.573, 2.724, 2.919], [0.0, 5.448, 2.919], [0.0, 0.0, 2.919], [1.573, 2.724, 2.919], [3.145, 5.448, 2.919], [-4.712, 2.724, 4.809], [-3.148, 5.446, 4.811], [-1.569, 2.724, 4.809], [0.002, 5.444, 4.811], [0.004, 0.004, 4.812], [1.574, 2.729, 4.804], [3.14, 5.45, 4.809], [-6.279, 3.644, 5.384], [3.138, 3.634, 5.396], [-3.14, 3.627, 5.395], [-1.573, 6.353, 5.368], [-1.58, 0.907, 5.382], [0.004, 3.626, 5.407], [1.568, 6.359, 5.402], [-1.591, 0.899, 7.332], [-3.125, 3.619, 7.353], [1.555, 6.366, 7.365], [3.122, 3.634, 7.354], [-6.259, 3.67, 7.335], [0.01, 3.618, 7.373], [-1.576, 6.353, 7.31], [0.022, 0.015, 7.916], [-3.153, 5.448, 7.976], [-0.024, 5.446, 8.017], [-1.558, 2.694, 8.046], [3.123, 5.447, 8.038], [-4.709, 2.742, 8.042], [1.576, 2.733, 8.11], [-1.501, 8.206, 9.756], [-3.146, 5.473, 9.839], [-0.09, 5.453, 9.897], [3.098, 5.437, 9.926], [-1.512, 2.624, 9.936], [-4.697, 2.777, 9.934], [1.579, 2.744, 10.058], [-1.648, 6.458, 10.444], [1.524, 6.39, 10.467], [-3.058, 3.63, 10.459], [-1.55, 0.779, 10.487], [-0.025, 3.667, 10.554], [3.2, 3.625, 10.563], [-6.295, 3.623, 10.531], [5.086, 4.922, 11.87], [-2.41, 4.086, 12.134], [0.845, 6.552, 12.171], [3.544, 3.017, 12.628], [-6.758, 3.296, 12.596], [0.127, 4.077, 12.664], [-1.443, 6.091, 13.704], [-0.75, 2.013, 13.746], [-4.639, 3.424, 13.802], [2.401, 4.803, 13.8], [4.832, 5.185, 14.376], [-2.315, 3.863, 14.508], [0.86, 6.587, 14.533], [1.615, 2.506, 14.568], [-3.061, 1.573, 15.436], [-7.021, 2.959, 15.428], [0.064, 4.304, 15.455], [-3.882, 5.684, 15.442], [-1.512, 6.126, 16.263], [2.434, 4.779, 16.3], [-4.65, 3.396, 16.3], [-0.74, 2.033, 16.284], [0.844, 6.582, 17.184], [4.784, 5.211, 17.144], [-2.3, 3.862, 17.181], [1.637, 2.498, 17.178], [-3.868, 5.683, 18.056], [0.06, 4.303, 18.032], [-7.033, 2.955, 18.022], [-3.07, 1.581, 18.042], [-1.512, 6.129, 18.904], [2.417, 4.76, 18.936], [-4.659, 3.405, 18.865], [-0.724, 2.045, 18.946], [1.629, 2.502, 19.81], [-2.292, 3.865, 19.791], [4.774, 5.219, 19.799], [0.848, 6.574, 19.762], [-3.87, 5.69, 20.674], [0.065, 4.298, 20.592], [-7.032, 2.949, 20.55], [-3.078, 1.589, 20.58]]}, "structure_relaxed_in_r2scan": {"lattice_angstrom": [[6.291, 5.448, 0.0], [-7.864, 2.724, 0.0], [4.479, -0.535, 35.844]], "species": ["Ru", "Ru", "Ru", "Ru", "Al", "Al", "Al", "Al", "Ru", "Ru", "Ru", "Ru", "Al", "Al", "Al", "Al", "Al", "N", "N", "N", "N", "N", "N", "N", "Al", "Al", "Al", "Ga", "Ga", "Ga", "N", "N", "N", "N", "Ga", "N", "N", "N", "Ga", "Ga", "Ga", "Al", "Al", "Al", "Al", "Al", "Al", "Al", "N", "N", "N", "N", "N", "N", "N", "Ga", "Ga", "Ga", "Ga", "Ga", "Ga", "Ga", "N", "N", "N", "N", "N", "N", "N", "Al", "Al", "Al", "Al", "Al", "Al", "Al", "N", "N", "N", "N", "N", "N", "N", "Ga", "Ga", "Ga", "Ga", "Ga", "Ga", "Ga", "N", "N", "N", "N", "N", "N", "N", "Al", "Al", "Al", "Al", "Al", "Al", "Al", "N", "N", "N", "N", "N", "N", "N", "Ga", "Ga", "Ga", "Ga", "Ga", "Ga", "Ga", "N", "N", "N", "N", "N", "N", "N", "Al", "Al", "Al", "Al", "Al", "Al", "Al", "N", "N", "N", "N", "N", "N", "N", "Al", "Al", "Al", "Ru", "Ru", "Ru", "Al", "Al", "Al", "Al", "Ru", "Ru", "Ru", "Ru", "Al", "Al", "Al", "Al", "Ru", "Ru", "Ru", "Ru", "Al", "Al", "Al", "Al", "Ru", "Ru", "Ru", "Ru", "Al", "Al", "Al", "Al", "Ru", "Ru", "Ru", "Ru", "Al", "Al", "Al", "Al"], "cartesian_positions_angstrom": [[-1.298, 1.172, -14.442], [1.935, 3.866, -14.299], [-2.12, 5.302, -14.196], [-5.228, 2.582, -14.047], [0.273, 5.56, -13.539], [4.2, 4.391, -13.478], [0.964, 1.668, -13.52], [-2.686, 3.032, -13.35], [-4.513, 4.78, -12.79], [2.576, 6.219, -12.772], [-0.305, 3.407, -12.314], [-1.206, 7.46, -12.763], [-1.345, 1.043, -12.077], [-0.004, 5.493, -10.603], [-4.704, 2.782, -10.659], [-3.227, 5.416, -10.585], [1.674, 2.662, -10.635], [1.524, 6.413, -9.929], [-1.61, 6.262, -9.895], [0.065, 3.654, -9.998], [-1.543, 0.914, -9.918], [3.135, 3.666, -9.884], [-6.251, 3.625, -9.871], [-3.187, 3.645, -9.839], [3.08, 5.453, -10.472], [-1.471, 8.082, -10.341], [-1.615, 2.817, -10.294], [-6.264, 3.635, -7.934], [-3.18, 3.643, -7.905], [3.144, 3.638, -7.946], [-1.563, 8.152, -7.297], [3.134, 5.464, -7.29], [-1.555, 2.735, -7.313], [0.008, 5.437, -7.286], [-1.567, 0.898, -7.909], [1.574, 2.726, -7.277], [-3.162, 5.452, -7.248], [-4.722, 2.718, -7.241], [0.037, 3.64, -7.961], [1.556, 6.383, -7.966], [-1.586, 6.309, -7.933], [-4.718, 2.719, -5.363], [-3.149, 5.45, -5.366], [-1.566, 2.728, -5.393], [0.004, 5.444, -5.384], [0.004, -0.006, -5.389], [1.572, 2.725, -5.38], [3.141, 5.451, -5.387], [-6.293, 3.633, -4.809], [3.142, 3.636, -4.808], [-3.14, 3.629, -4.81], [-1.568, 6.355, -4.812], [-1.57, 0.909, -4.824], [0.0, 3.631, -4.813], [1.571, 6.352, -4.805], [-6.291, 3.632, -2.846], [3.145, 3.632, -2.846], [-3.145, 3.632, -2.846], [-1.573, 6.356, -2.846], [-1.573, 0.908, -2.846], [0.0, 3.632, -2.846], [1.573, 6.356, -2.846], [-4.718, 2.724, -2.178], [-3.145, 5.448, -2.178], [-1.573, 2.724, -2.178], [0.0, 5.448, -2.178], [0.0, 0.0, -2.178], [1.573, 2.724, -2.178], [3.145, 5.448, -2.178], [-4.718, 2.724, -0.286], [-3.145, 5.448, -0.286], [-1.573, 2.724, -0.286], [0.0, 5.448, -0.286], [0.0, 0.0, -0.286], [1.573, 2.724, -0.286], [3.145, 5.448, -0.286], [-6.291, 3.632, 0.286], [3.145, 3.632, 0.286], [-3.145, 3.632, 0.286], [-1.573, 6.356, 0.286], [-1.573, 0.908, 0.286], [0.0, 3.632, 0.286], [1.573, 6.356, 0.286], [-6.291, 3.632, 2.252], [3.145, 3.632, 2.252], [-3.145, 3.632, 2.252], [-1.573, 6.356, 2.252], [-1.573, 0.908, 2.252], [0.0, 3.632, 2.252], [1.573, 6.356, 2.252], [-4.718, 2.724, 2.919], [-3.145, 5.448, 2.919], [-1.573, 2.724, 2.919], [0.0, 5.448, 2.919], [0.0, 0.0, 2.919], [1.573, 2.724, 2.919], [3.145, 5.448, 2.919], [-4.713, 2.729, 4.815], [-3.148, 5.449, 4.817], [-1.568, 2.728, 4.816], [0.001, 5.448, 4.818], [0.004, 0.008, 4.818], [1.573, 2.733, 4.81], [3.139, 5.452, 4.815], [-6.279, 3.648, 5.377], [3.14, 3.637, 5.39], [-3.138, 3.632, 5.389], [-1.573, 6.358, 5.366], [-1.58, 0.911, 5.372], [0.005, 3.633, 5.401], [1.568, 6.365, 5.393], [-1.59, 0.905, 7.33], [-3.124, 3.624, 7.358], [1.554, 6.376, 7.365], [3.126, 3.636, 7.359], [-6.256, 3.68, 7.339], [0.014, 3.628, 7.381], [-1.576, 6.363, 7.32], [0.023, 0.028, 7.905], [-3.148, 5.452, 7.972], [-0.022, 5.458, 8.007], [-1.556, 2.7, 8.023], [3.123, 5.453, 8.011], [-4.708, 2.748, 8.03], [1.58, 2.741, 8.092], [-1.502, 8.225, 9.756], [-3.139, 5.472, 9.852], [-0.093, 5.463, 9.903], [3.092, 5.442, 9.908], [-1.504, 2.627, 9.927], [-4.702, 2.784, 9.94], [1.58, 2.752, 10.066], [-1.648, 6.481, 10.414], [1.528, 6.399, 10.451], [-3.05, 3.625, 10.444], [-1.562, 0.78, 10.458], [-0.02, 3.675, 10.508], [3.209, 3.634, 10.544], [-6.298, 3.639, 10.517], [5.043, 4.902, 11.839], [-2.449, 4.0, 12.16], [0.912, 6.481, 12.189], [3.588, 2.982, 12.662], [-6.772, 3.214, 12.612], [0.077, 4.06, 12.673], [-1.452, 6.043, 13.656], [-0.767, 1.965, 13.721], [-4.641, 3.361, 13.818], [2.364, 4.741, 13.825], [4.819, 5.129, 14.372], [-2.326, 3.827, 14.529], [0.829, 6.538, 14.543], [1.592, 2.441, 14.554], [-3.075, 1.53, 15.423], [-7.032, 2.914, 15.432], [0.056, 4.248, 15.418], [-3.907, 5.639, 15.447], [-1.527, 6.083, 16.262], [2.418, 4.735, 16.3], [-4.668, 3.351, 16.291], [-0.746, 1.991, 16.291], [0.827, 6.545, 17.162], [4.77, 5.16, 17.138], [-2.325, 3.826, 17.168], [1.639, 2.448, 17.183], [-3.885, 5.644, 18.053], [0.054, 4.257, 17.994], [-7.051, 2.915, 18.016], [-3.083, 1.533, 18.016], [-1.523, 6.092, 18.89], [2.408, 4.709, 18.935], [-4.677, 3.376, 18.846], [-0.728, 2.005, 18.956], [1.624, 2.462, 19.833], [-2.311, 3.83, 19.769], [4.761, 5.18, 19.791], [0.855, 6.545, 19.753], [-3.878, 5.663, 20.677], [0.054, 4.265, 20.507], [-7.05, 2.907, 20.547], [-3.076, 1.561, 20.541]]}}], "run_times": ["structure search with the learned potential PET-MAD, 2 runs (181 to 184 atoms): 705 to 790 s each on 16 vCPUs (AMD EPYC).", "r²SCAN relaxation in our DFT code, 2 runs (181 to 184 atoms): 177 to 216 s each on 16 vCPUs (AMD EPYC).", "r²SCAN single point in our DFT code (184 atoms): 1,319 s on 16 vCPUs (AMD EPYC).", "r²SCAN single point in our DFT code (181 atoms): 179 s on 16 vCPUs (AMD EPYC)."]}